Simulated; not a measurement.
{"what": "The passage of one Rh atom through monolayer h-BN with a four-atom hole (one N and its three neighbours) whose 6 rim atoms each carry one H.", "series": ["Metals through monolayer h-BN with a four-atom hole (one N and its three neighbours) whose 6 rim atoms each carry one H (the metal changes)", "Rh through openings in monolayer h-BN (the opening changes)"], "method": "Plane-wave PAW DFT in our DFT code, with a smooth cutoff about 510 eV, Gaussian smearing of 0.01 eV, a dipole correction and a search for lower electronic states at each minimum and top. Structures, and every value that names no other method, are from r²SCAN+rVV10 on Γ alone, at its own lattice constant. The values of HSE06+rVV10, rev-vdW-DF2, RPBE are single points at those structures, and not their own minima or saddles. HSE06's rVV10 has our DFT code's own fitted damping. RPBE has no dispersion. The periodic cell is neutral, with one guest, and the sheet free-standing, with no substrate, metal film or field. Energies are static, with no zero-point or thermal terms, and with collinear spin and no spin–orbit coupling.", "search": "The learned potential PET-MAD-S 1.6 proposed the structures: it dropped the atom on up to ten spots of each face (or of one, where they're alike) and put it at 16 random places in the sheet, all within 3.1 Å of the defect's middle, and relaxed 3 ways through, of which 3 had their minima relaxed in DFT. The minima and tops given here were then relaxed in r²SCAN+rVV10, with every atom free and the cell fixed, the tops by a climbing elastic band. The atom was also dropped into the widest channel in r²SCAN+rVV10 itself. The path is the lowest over all those hops, which may be joined through copies by symmetry. Hops that looked far lower than the highest weren't climbed. No path was tried on which the atom stays behind in place of one of the sheet's, so a lower route may exist. Bands were split at their relaxed dips, which then count as stops.", "lab_check": "The barriers are unchecked, as we found no measured one for a metal's passage through a known opening. Against related measurements, mostly on supported sheets or bulk crystals, r²SCAN+rVV10 missed two of our marks. Taking a top under the free atom's energy plus 0.3 eV as passable, it gave 4 of 5 reported outcomes (3 of them inferred with DFT's help), but not the only one that was blocked, Au at bilayer silica. For K on graphene it gave a binding 46% (0.46 eV) stronger, and a height just over 7% lower, than those on graphite, against marks of 25% and 7%. It met our marks on 6 bond lengths in graphene's holes (1.2% off on average; 4 are EXAFS fits of N-doped carbon powders) and on adatoms' sites and magnetism (5 of 6 right, but not Co's site).", "known_errors": "The search can miss a lower path or minimum. A second one, with other random starts and twice the effort, moved 5 of 58 random cases' barriers by over 0.1 eV: one down by 0.4 eV (53%), and four up by 8 to 14%. Another learned potential led DFT to a barrier over 0.1 eV lower in 2 of 27 (by 4 to 5%), and to such a deeper minimum in 1 of 28 (by 7% of its binding). Cells about twice as large moved 10 barriers by 0.05 eV on average (1.5% of their mean, but 45% of the smallest), and their binding energies by up to 7%, though the cases that depend most on the k-mesh weren't among them. In 4 cases VASP, on the same structures, differed by up to 0.02 eV in the barrier (at most 8%) and up to 0.13 eV in the binding energy (29% of that one).", "definitions": "A minimum counts if the guest has pulled none of the sheet's atoms from its place and lies within 3.9 Å of the defect's axis, or else only where no other was found. A landing is the lowest such one that an atom dropped from that side relaxed into, which can lie within the sheet, or at which the proposed paths stopped at over 0.5 Å from the middle on that side, if the way from there has the same top. A barrier is the path's top over that landing, so it leaves out the energy to get away again afterwards. The binding energy is the free atom's and the empty sheet's, less that of the deepest minimum that counts, which needn't lie on the path. A height is over the sheet's middle plane, as that lies about the atom. The solid metal is fcc Rh.", "empty_sheet": {"cell": "B33N35H6", "unstrained_lattice_constant_A": 2.499, "faces_are_alike": true, "widest_straight_channel_radius_to_the_nuclei_A": 1.78, "buckling_A": 1.79, "cell_moment_muB": {"r²SCAN+rVV10": 0.0, "HSE06+rVV10": 0.0, "rev-vdW-DF2": 0.0, "RPBE": 0.0}, "highest_filled_and_lowest_empty_level_from_the_upper_vacuum_eV": {"r²SCAN+rVV10": [-5.99, -0.99], "HSE06+rVV10": [-6.55, -1.15]}, "about": "This is the lowest form that was found from starts near the plain cut. One whose atoms have hopped to other sites could be lower.", "largest_move_as_the_opening_relaxed_A": 1.51}, "free_atom_moment_muB": {"r²SCAN+rVV10": 3.0, "HSE06+rVV10": 3.0, "rev-vdW-DF2": 3.0, "RPBE": 3.0}, "energies": {"barrier_from_above_eV": {"r²SCAN+rVV10": 0.47, "HSE06+rVV10": 0.59, "rev-vdW-DF2": 0.45, "RPBE": 0.52}, "binding_energy_eV": {"r²SCAN+rVV10": 1.27, "HSE06+rVV10": 1.14, "rev-vdW-DF2": 1.55, "RPBE": 0.68}, "top_over_the_free_atom_eV": {"r²SCAN+rVV10": -0.8, "HSE06+rVV10": -0.56, "rev-vdW-DF2": -1.1, "RPBE": -0.17}, "deepest_minimum_over_the_solid_metal_eV": {"r²SCAN+rVV10": 4.52}, "top_over_the_solid_metal_eV": {"r²SCAN+rVV10": 4.99}, "deepest_minimum_over_an_adatom_on_the_perfect_sheet_eV": {"r²SCAN+rVV10": -0.27, "HSE06+rVV10": -0.19, "rev-vdW-DF2": -0.22, "RPBE": -0.09}, "top_over_an_adatom_on_the_perfect_sheet_eV": {"r²SCAN+rVV10": 0.2, "HSE06+rVV10": 0.4, "rev-vdW-DF2": 0.23, "RPBE": 0.42}}, "agreement": {"barrier_from_above": "The 4 functionals span 0.14 eV (30% of r²SCAN+rVV10's value), and agree on the sign.", "binding_energy": "The 4 functionals span 0.87 eV (69% of r²SCAN+rVV10's value), and agree on the sign.", "top_over_the_free_atom": "The 4 functionals span 0.93 eV (116% of r²SCAN+rVV10's value), and agree on the sign."}, "rates": {"about": "log₁₀ of the passages a second of an atom at the upper landing, by Arrhenius's law with an assumed, and not calculated, attempt frequency of 10¹³ per second. It leaves out getting away on the far side, and the atom's leaving by easier ways.", "at_100_C": {"r²SCAN+rVV10": 6.7, "HSE06+rVV10": 5.0, "rev-vdW-DF2": 6.9, "RPBE": 6.0, "spread_in_decades": 1.9}, "at_400_C": {"r²SCAN+rVV10": 9.5, "HSE06+rVV10": 8.6, "rev-vdW-DF2": 9.6, "RPBE": 9.1, "spread_in_decades": 1.0}}, "landing_from_above": {"height_A": 1.56, "nearest_neighbours_A": {"B": [2.12], "N": [2.29, 2.3]}, "guest_hirshfeld_moment_muB": 0.92, "guest_bader_charge_e": 0.03, "largest_move_of_a_sheet_atom_A": 0.15, "cell_moment_muB": {"r²SCAN+rVV10": 1.0, "HSE06+rVV10": 1.0, "rev-vdW-DF2": 1.0, "RPBE": 1.0}, "highest_filled_and_lowest_empty_level_from_the_upper_vacuum_eV": {"r²SCAN+rVV10": [-4.19, -2.78], "HSE06+rVV10": [-4.8, -2.5]}}, "top_of_the_path": {"height_A": -0.0, "nearest_neighbours_A": {"H": [2.0, 2.0], "N": [2.24, 2.24]}, "guest_hirshfeld_moment_muB": 0.85, "guest_bader_charge_e": 0.01, "largest_move_of_a_sheet_atom_A": 0.63, "cell_moment_muB": {"r²SCAN+rVV10": 1.0, "HSE06+rVV10": 1.0, "rev-vdW-DF2": 1.0, "RPBE": 1.0}, "highest_filled_and_lowest_empty_level_from_the_upper_vacuum_eV": {"r²SCAN+rVV10": [-3.99, -2.21], "HSE06+rVV10": [-4.62, -1.81]}, "energy_of_bending_the_sheet_alone_eV": 0.48}, "path": {"about": "From above to below, in r²SCAN+rVV10. Energies count from the landing from above, and the images' include the smearing's entropy.", "steps": [{"minimum_eV": 0.0, "height_A": 1.56, "nearest_neighbours_A": {"B": [2.12], "N": [2.29, 2.3]}}, {"hop": "climbed", "top_eV": 0.36, "images_height_A": [1.52, 0.98, 0.72], "images_eV": [0.01, 0.36, 0.3], "images_cell_moment_muB": [1.0, 1.0, 1.0]}, {"minimum_eV": 0.3, "height_A": 0.72, "nearest_neighbours_A": {"H": [1.92], "N": [2.21, 2.33], "B": [2.28]}}, {"hop": "climbed", "top_eV": 0.47, "images_height_A": [0.72, 0.65, -0.0, -0.67, -0.72], "images_eV": [0.3, 0.34, 0.47, 0.34, 0.3], "images_cell_moment_muB": [1.0, 1.0, 1.0, 1.0, 1.0]}, {"minimum_eV": 0.3, "height_A": -0.72, "nearest_neighbours_A": {"H": [1.92], "N": [2.21, 2.33], "B": [2.28]}}, {"hop": "a copy of another by symmetry", "top_eV": 0.36, "images_height_A": [-0.72, -0.98, -1.52], "images_eV": [0.3, 0.36, 0.01], "images_cell_moment_muB": [1.0, 1.0, 1.0]}, {"minimum_eV": 0.0, "height_A": -1.56, "nearest_neighbours_A": {"B": [2.12], "N": [2.29, 2.3]}}], "crosses_this_far_from_the_axis_A": 0.7, "higher_paths_tops_eV": [0.61]}, "structures": {"about": "Cartesian positions in Å, from r²SCAN+rVV10, of the guest and of 24 of the sheet's atoms about its way.", "cell": [[14.996, 0.0, 0.0], [-7.498, 12.987, 0.0], [0.0, 0.0, 14.0]], "empty": ["B -2.49 2.89 -0.25", "N -1.26 2.27 -0.64", "B 1.25 -3.62 0.19", "N 1.32 -2.20 0.01", "N 2.57 -0.04 -0.01", "B 0.00 2.96 -0.64", "N 1.26 2.33 -0.90", "N 0.00 4.36 -0.31", "B 2.54 -1.47 0.00", "B 3.76 0.72 -0.18", "B 2.51 2.92 -0.52", "N -3.78 -2.18 0.30", "B -3.75 0.71 0.24", "N -2.59 -0.04 0.63", "N -3.72 2.15 -0.01", "B -1.27 -3.64 0.52", "B -2.57 -1.48 0.64", "N -1.39 -2.25 0.89", "H -0.58 -1.79 1.28", "H -1.76 0.47 0.88", "H -1.28 1.29 -0.89", "H 1.27 1.40 -1.28", "H 1.71 0.46 0.17", "H 0.46 -1.71 -0.17"], "landing_from_above": ["Rh 0.14 1.76 1.10", "B -2.51 2.89 -0.23", "N -1.27 2.24 -0.63", "B 1.25 -3.62 0.18", "N 1.32 -2.20 0.01", "N 2.57 -0.05 0.02", "B 0.00 2.97 -0.63", "N 1.27 2.28 -0.84", "N 0.00 4.40 -0.45", "B 2.54 -1.47 0.01", "B 3.76 0.72 -0.13", "B 2.52 2.92 -0.46", "N -3.78 -2.19 0.31", "B -3.75 0.71 0.26", "N -2.59 -0.05 0.62", "N -3.72 2.15 0.02", "B -1.27 -3.63 0.51", "B -2.57 -1.48 0.63", "N -1.39 -2.25 0.89", "H -0.58 -1.77 1.25", "H -1.70 0.43 0.81", "H -1.33 1.31 -1.00", "H 1.31 1.38 -1.29", "H 1.68 0.41 0.23", "H 0.47 -1.69 -0.15"], "top_of_the_path": ["Rh -0.62 0.36 0.00", "B -2.49 2.90 -0.30", "N -1.28 2.32 -0.87", "B 1.25 -3.62 0.24", "N 1.32 -2.20 0.05", "N 2.56 -0.04 -0.06", "B 0.01 2.99 -0.77", "N 1.27 2.36 -1.06", "N 0.01 4.36 -0.34", "B 2.54 -1.47 0.00", "B 3.76 0.72 -0.24", "B 2.52 2.93 -0.60", "N -3.77 -2.19 0.34", "B -3.75 0.71 0.30", "N -2.65 -0.05 0.87", "N -3.69 2.13 0.00", "B -1.27 -3.65 0.60", "B -2.58 -1.50 0.77", "N -1.41 -2.28 1.05", "H -0.60 -1.81 1.44", "H -1.97 0.46 1.47", "H -1.38 1.48 -1.47", "H 1.27 1.43 -1.44", "H 1.70 0.45 0.18", "H 0.46 -1.70 -0.18"]}, "run_times": ["relaxation with r²SCAN+rVV10 in our DFT code (2 atoms): 4 s on 8 vCPUs (AMD EPYC).", "starting structures, relaxed by the learned potential PET-MAD-S 1.6 (74 atoms): 88 s on 4 vCPUs (AMD EPYC).", "r²SCAN+rVV10 relaxations in our DFT code, with searches for lower electronic states, 24 runs (74 to 75 atoms): 35 to 205 s each on 16 vCPUs (AMD EPYC, AMD EPYC 9755, Intel Xeon).", "a search for resting places and paths, by the learned potential PET-MAD-S 1.6 (75 atoms): 1,032 s on 8 vCPUs (AMD EPYC).", "r²SCAN+rVV10 climbing elastic band in our DFT code, with a search for lower electronic states at its top, 9 runs (75 atoms): 388 to 1,152 s each on 16 vCPUs (AMD EPYC, Intel Xeon 6975P-C).", "single points in our DFT code, with searches for lower electronic states, by r²SCAN+rVV10, rev-vdW-DF2, RPBE, 4 runs (1 to 75 atoms): 43 to 168 s each on 16 vCPUs (AMD EPYC, Intel Xeon 6975P-C).", "HSE06+rVV10 single point in our DFT code, started from r²SCAN+rVV10's, with searches for lower electronic states (75 atoms): 21 s on one H100.", "HSE06+rVV10 single point in our DFT code, started from r²SCAN+rVV10's, with searches for lower electronic states, 3 runs (1 to 75 atoms): 14 to 24 s each on one H200.", "single points in our DFT code, with searches for lower electronic states, by r²SCAN+rVV10 (74 atoms): 27 s on 16 vCPUs (AMD EPYC).", "r²SCAN+rVV10 relaxation of the solid metal in our DFT code (1 atoms): 10 s on 8 vCPUs (AMD EPYC)."]}